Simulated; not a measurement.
{"formula": "Hg2Tl7", "space_group": "P-3m1", "property": "relaxed structure and formation energy", "method": {"name": "r²SCAN", "program": "dft", "known_error": "On alloys and other crystals with few anions or none in our tests, it missed measured formation enthalpies by 0.05 eV per atom and volumes by 1.5% on average. Its competing phases and elements may have used any of our builds. Put on one zero, their energies agreed within 0.13 meV per atom in nine of ten, but about one magnetic run in fifty ended in another state."}, "notes": ["A learned potential took the relaxation's first steps, and DFT finished it. No distortion of lower symmetry was looked for, except any that an order of spins or orbitals brings, so the crystal may be unstable against one.", "The values with spin–orbit coupling rest on a further run, with no atom moved. All the others leave it out.", "The hull is built from a list of measured and predicted phases of these elements, in the same method. Most of those were relaxed by a learned potential and then loosely by DFT, which in a few left the potential's cell as it was.", "Without spin–orbit coupling, which lowers free atoms of Tl, Pb, Bi and Po, the cohesive energy is too high.", "The states at the Fermi level are averaged over about 0.1 eV.", "A label such as Tl1 counts that element's sites, in the structure's order.", "Our list of phases has no other structure of this formula, so none was compared."], "values": {"formation_energy_eV_per_atom": -0.005, "energy_above_hull_meV_per_atom": 6, "cohesive_energy_eV_per_atom": 1.73, "band_gap_eV": 0.0, "states_at_fermi_level_per_eV_per_atom": 0.39, "unenhanced_sommerfeld_coefficient_mJ_per_K2_per_mol_of_atoms": 0.92, "density_g_per_cm3": 11.51, "volume_Å3_per_atom": 29.37, "magnetic_order": "none", "formation_energy_with_spin_orbit_eV_per_atom": 0.005, "band_gap_with_spin_orbit_eV": 0.0, "states_at_fermi_level_with_spin_orbit_per_eV_per_atom": 0.38, "dimensions_of_bonding": 3, "is_polar": false, "nearest_neighbours_Å": {"Hg–Tl": 3.18, "Tl–Tl": 3.2}, "neighbours": {"Hg": "11 Tl at 3.18 to 3.60 Å", "Tl1": "8 Tl (2 at 3.33 and 6 at 3.59 Å) and 6 Hg at 3.58 Å", "Tl2": "11 Tl at 3.33 to 3.68 Å and 3 Hg at 3.60 Å", "Tl3": "10 Tl (3 at 3.20, 4 at 3.53 and 3 at 3.68 Å) and 1 Hg at 3.21 Å", "Tl4": "4 Hg (3 at 3.18 and 1 at 3.30 Å) and 7 Tl (1 at 3.53, 3 at 3.59 and 3 at 3.60 Å)"}, "lowest_mixture_of_other_formulas": [{"formula": "Tl", "share_of_atoms": 0.704}, {"formula": "Hg3Tl", "space_group": "Pm-3m", "share_of_atoms": 0.296, "formation_energy_eV_per_atom": -0.036, "structure_is_from": "the Materials Project"}], "energy_above_that_mixture_meV_per_atom": 6}, "structure": {"cell": {"a": 5.515, "c": 10.035}, "sites": [["Hg", "2d", "1/3", "2/3", 0.164], ["Tl", "1a", 0, 0, 0], ["Tl", "2c", 0, 0, 0.3318], ["Tl", "2d", "1/3", "2/3", 0.4838], ["Tl", "2d", "1/3", "2/3", 0.8356]], "relaxed_in": "r²SCAN", "before_relaxation": {"source": "a calculated one from the Alexandria database", "space_group": "P-3m1", "cell": {"a": 5.601, "c": 10.066}, "sites": [["Hg", "2d", "1/3", "2/3", 0.1619], ["Tl", "1a", 0, 0, 0], ["Tl", "2c", 0, 0, 0.3335], ["Tl", "2d", "1/3", "2/3", 0.4861], ["Tl", "2d", "1/3", "2/3", 0.8354]]}}, "notes_on_the_results": {"notes": ["The formation energy is relative to solid Hg and hcp Tl.", "No moments survive from a start with parallel spins."]}, "run_times": {"relaxation_and_ground_state": ["The learned potential PET-MAD, first guess at the structure, which DFT may not use (9 atoms): 13 s on 4 vCPUs (Intel Xeon).", "r²SCAN single point, 3 runs (9 atoms): from 8 s (196 k-points, light settings) to 14 s (196 k-points, spin-polarised, light settings) on 4 vCPUs, summing to 33 s.", "r²SCAN relaxation, 2 runs (9 atoms): 16 s (405 k-points, 4 steps) and 75 s (196 k-points, 7 steps) on 4 vCPUs.", "r²SCAN single point with band energies (9 atoms, 196 k-points, bands at 117 k-points): 21 s on 4 vCPUs (Intel Xeon 6975P-C).", "r²SCAN single point with density of states (9 atoms, 81 k-points, 648-point k-mesh for the density of states): 13 s on 4 vCPUs (Intel Xeon Platinum 8488C).", "r²SCAN+SOC single point with density of states (9 atoms, 81 k-points, 648-point k-mesh for the density of states): 42 s on 4 vCPUs (Intel Xeon 6975P-C).", "Together these used 14 vCPU-minutes."]}}